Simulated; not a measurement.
{"formula": "V6O13", "space_group": "C2/m", "property": "the elastic constants, and the bulk, shear and Young's moduli, in a hybrid", "method": {"name": "small strains in a hybrid, starting from the crystal as relaxed in B3LYP", "program": "dft", "run_in": "B3LYP", "by_quantity": ["bulk modulus: B3LYP, Hill's mean"], "in_general": "The crystal is strained slightly along each independent direction, in the hybrid that relaxed it and its own magnetic order. Each cell's atoms are relaxed on a coarse k-mesh, and r²SCAN's change of stress on a fine one corrects for that, except in a magnetic or correlated insulator, or where a strain nearly closes r²SCAN's gap. The moduli are Hill's means at 0 K. The DFT code relaxes the crystal and each strained cell's atoms, and gives the stresses. Our own scripts combine them and fit the constants.", "caveats": ["Those differ slightly, which adds to the error of any difference between the runs, and can by itself fail a check."]}, "caution": "Some of these results are doubtful; see the notes after them.", "values": {"bulk_modulus_in_GPa": 155, "shear_modulus_in_GPa": 68, "Young's_modulus_in_GPa": 179}, "structure": {"cell": {"a": 12.004, "b": 3.654, "c": 10.32, "beta": 101.01}, "sites": [["V", "4i", 0.0858, 0, 0.645], ["V", "4i", 0.1464, 0, 0.005], ["V", "4i", 0.2137, 0, 0.3618], ["O", "2a", 0, 0, 0], ["O", "4i", 0.0573, 0, 0.4013], ["O", "4i", 0.1122, 0, 0.8054], ["O", "4i", 0.1766, 0, 0.1996], ["O", "4i", 0.2457, 0, 0.5913], ["O", "4i", 0.3205, 0, 0.9983], ["O", "4i", 0.3807, 0, 0.3807]], "relaxed_in": "B3LYP", "starting_structure": "a measured one from the Crystallography Open Database"}, "notes_on_the_results": {"notes": ["The DFT code strained the relaxed crystal in B3LYP. Its largest moment is 0.81 μB. Its stresses are corrected for a coarse k-mesh by runs of r²SCAN. r²SCAN has next to no gap there, so a second coarse mesh checks that correction. With unscreened exchange a metal's shear constants may be further off.", "Elastic constants in GPa (atoms relaxed under strains of about 2%, x along a and y in the plane of a and b): C₁₁ = 283, C₁₂ = 135, C₁₃ = 87.7, C₂₂ = 346, C₂₃ = 97.8, C₃₃ = 191, C₄₄ = 62.8, C₅₅ = 65.1, C₆₆ = 55.5, C₁₅ = 3.8, C₂₅ = −2.5, C₃₅ = 9.7, C₄₆ = −0.1.", "A polycrystal, by Hill's mean: bulk modulus 155 GPa, shear modulus 68.3 GPa, Young's modulus 179 GPa, Poisson's ratio 0.31.", "With 36 k-points on the coarse mesh in place of 24, the bulk and shear moduli are 155 and 68.3 GPa, and single strains' stiffnesses move by up to 1%.", "Held at B3LYP's lattice and not its own, and with its atoms relaxed, r²SCAN gives a bulk modulus of 147 GPa and a shear modulus of 67.1 GPa."], "on_the_method": {"caveats": ["The DFT code strained the relaxed crystal in B3LYP. Its largest moment is 0.81 μB. Its stresses are corrected for a coarse k-mesh by runs of r²SCAN.", "r²SCAN has next to no gap there, so a second coarse mesh checks that correction. With unscreened exchange a metal's shear constants may be further off.", "With 36 k-points on the coarse mesh in place of 24, the bulk and shear moduli are 155 and 68.3 GPa, and single strains' stiffnesses move by up to 1%."]}}, "run_times": {"this_calculation": ["r²SCAN relaxation in a fixed cell for the elastic constants, 9 runs (19 atoms, 980 k-points, spin-polarised): from 7.3 min (8 steps) to 22 min (9 steps) on 16 vCPUs (AMD EPYC), summing to 1.9 h.", "B3LYP relaxation in a fixed cell for the elastic constants, 9 runs (19 atoms, 24 k-points, spin-polarised): from 5.8 min (4 steps) to 39 min (9 steps) on 16 vCPUs, summing to 2.5 h.", "r²SCAN single point for the elastic constants, 14 runs (19 atoms, spin-polarised): from 28 s (24 k-points) to 39 s (36 k-points) on 4 vCPUs (Intel Xeon), summing to 7.2 min.", "r²SCAN single point for the elastic constants, 3 runs (19 atoms, 36 k-points, spin-polarised): 5 to 16 s each on 16 vCPUs, summing to 26 s.", "r²SCAN single point for the elastic constants, 9 runs (19 atoms, 980 k-points, spin-polarised): 71 s to 2.8 min each on 16 vCPUs (AMD EPYC), summing to 17 min.", "B3LYP single point for the elastic constants, 8 runs (19 atoms, 36 k-points, spin-polarised): 2.3 to 6.6 min each on 16 vCPUs (AMD EPYC), summing to 35 min.", "Together these used 85 vCPU-hours."]}}